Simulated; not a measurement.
{"material": "amorphous SiO₂/largely crystalline HfO₂ with an oxide layer of 50% Be and 50% V, at 10.9×10¹⁴ cations/cm²", "family": "thinner and thicker dipole layers between amorphous silica and largely crystalline hafnia", "design": {"dopant": "V", "codopant": "Be", "share": 50, "cations": 12}, "added_cations_1e14_per_cm2": {"Be": 5.44, "V": 5.44}, "method": "Learned potentials made this structure. NEP89 quenched the two films, and PET-MAD relaxed them, and then, with every mass set to 25 u, melted the middle of the stack at 5000 K, held it at 3200 K for 4.5 ps, cooled it to 1400 K in 9 ps and then to 100 K, and relaxed it. r²SCAN at 500 eV (PAW, Γ point, dipole correction) then relaxed it for up to 12 steps, towards 0.12 eV/Å. Atoms tagged 0 stayed where the potentials put them, and those tagged 2 moved as one body. The undoped stacks' and crystalline oxides' values were calculated beforehand in the DFT code, with the same PAW files. A threshold shift is the vacuum step of a blank, which is the same stack with a layer of HfO₂, less this stack's. The blank's layer has as many cations as this one. What HSE06 adds to the blank is taken from a blank with eight. No cell was tested for whether bonds still join the silica to the hafnia.", "check_against_measurements": "At this dose the method failed its check. With La, Al and Y, mean shifts from the blank were 0.37 V off, where predicting no shift gives 0.29, though the three came out in the measured order. From the stack with no layer, which wasn't the check's zero, they were 0.20 V off. The measured values were interpolated or scaled from other doses, and the other elements and quantities are unchecked at this one. No measured shift was compared for Be. No measured shift was compared for V.", "limits": "There is no silicon channel, gate metal or fixed charge, and the layer was put at the interface by hand. The potentials have no explicit long-range electrostatics. PET-MAD's energies favour large dipoles more than r²SCAN's do, so it probably exaggerates differences between layers. The slab's free faces can set its gap. The melt's height is fixed by an assumed volume for each oxide, which the added thickness mostly repeats.", "note": "This is one small glass. Its step scatters from glass to glass by 0.6 to 1.2 V, depending on the layer, so only the mean of many is a prediction. A state's shares are as the DFT code divides it among the atoms, and another division would give other shares.", "zero_of_the_shifts": "The blank only adds HfO₂ to HfO₂, which should shift nothing, yet its vacuum step lies 0.41 ± 0.05 V from that of the stack with no layer, for an unknown cause. So the zero of these shifts is unsure by about that much, and those from the blank were mostly more negative than the measured ones. This layer's mean shift is negative from the blank and positive from the stack with no layer, so the calculation doesn't show which way it moves a threshold.", "threshold_shift_of_all_cells_V": {"mean": -0.042, "standard_error": 0.078, "cells": 124, "mean_from_the_stack_with_no_layer": 0.357}, "r2SCAN": {"vacuum_step_hafnia_less_silica_eV": -0.824, "slab_gap_eV": 1.603, "highest_filled_state_shares": {"O": 0.95, "Si": 0.0, "Hf": 0.05, "Be": 0.0, "V": 0.0}, "lowest_empty_state_shares": {"O": 0.23, "Si": 0.0, "Hf": 0.03, "Be": 0.0, "V": 0.74}, "threshold_shift_V": -0.833, "largest_force_left_eV_per_angstrom": 0.235, "dopants": {"Be": {"effective_coordination_number": 3.07, "oxygen_bond_angstrom": 1.561, "share_of_its_oxygens_on_Si": 0.31, "share_of_its_oxygens_on_Hf": 0.62}, "V": {"effective_coordination_number": 3.85, "oxygen_bond_angstrom": 1.737, "share_of_its_oxygens_on_Si": 0.12, "share_of_its_oxygens_on_Hf": 0.58}}, "Si_O_Si_bridges": 44, "oxygens_on_one_Si": 8, "O_O_bonds": 0}, "structure_from_the_learned_potentials": {"cell_angstrom": [10.5, 10.5, 30.0], "elements": "O O O O O O O O Si O Si O O O Si O Si O O Si O Si O O Si Si Si O O O Si O O O Si O Si O O O Si O O O O O O O O Si Si Si Si O Si O O O O Si O O Si O Si O Si O O O Si Si Hf O O Hf Hf O O O O Hf O O O O O Hf O Hf O O O O Hf O O Hf O Hf O Hf O O O O O O Hf O O O O Hf Hf Hf O Hf O O Hf O O O Hf O Hf O O O Hf Hf O O Hf O Hf O O O Hf O Hf O O O O O O Be O V V O Be O O V V V Be V O O O O Be O Be O Be O O O O O O", "tags": "001010101101101100101000000111100101010101101000101000101111001110101011212122221212212111121121211212122211222212112122112122122122112111121211111111111111111111111111111111111", "positions_angstrom": [[5.346, 7.885, 5.578], [6.791, 5.822, 5.978], [6.602, 8.83, 9.612], [0.037, 2.566, 6.794], [6.721, 6.942, 14.207], [3.437, 4.273, 8.213], [7.37, 4.922, 10.112], [1.665, 0.792, 5.826], [3.85, 8.726, 11.563], [7.441, 0.71, 10.667], [1.586, 2.216, 6.588], [6.136, 6.703, 11.616], [0.216, 8.313, 11.338], [2.336, 8.826, 7.324], [7.573, 10.156, 9.398], [1.68, 3.548, 9.9], [7.77, 0.373, 6.426], [4.191, 5.452, 5.954], [5.562, 2.451, 14.93], [1.474, 7.513, 7.8], [4.485, 1.86, 12.6], [8.383, 5.905, 6.248], [7.542, 0.557, 8.022], [5.347, 9.317, 7.774], [9.937, 8.491, 6.038], [5.214, 8.133, 8.889], [2.143, 9.734, 5.963], [0.11, 3.505, 12.032], [4.878, 8.577, 12.876], [4.204, 8.129, 10.101], [9.189, 8.563, 10.941], [5.153, 6.782, 7.973], [8.458, 3.424, 8.113], [1.823, 1.568, 12.208], [2.932, 2.97, 9.028], [3.541, 10.287, 11.371], [5.375, 6.476, 6.376], [8.559, 7.126, 10.635], [8.534, 5.994, 7.873], [2.582, 7.84, 11.935], [9.028, 3.075, 6.615], [0.457, 2.311, 14.432], [9.923, 4.777, 9.76], [8.937, 9.77, 6.127], [1.203, 5.74, 11.341], [9.098, 7.178, 5.501], [3.725, 9.862, 5.522], [1.899, 6.135, 7.021], [9.07, 9.525, 9.634], [8.52, 4.809, 8.983], [8.062, 5.973, 14.187], [2.922, 4.879, 6.782], [5.168, 9.394, 6.146], [10.449, 7.977, 7.492], [8.111, 0.45, 12.142], [0.84, 8.941, 5.259], [8.316, 5.552, 12.643], [9.534, 1.195, 12.478], [8.426, 9.339, 12.185], [0.367, 2.104, 12.785], [6.382, 10.398, 5.712], [2.355, 1.893, 7.974], [1.401, 7.283, 10.98], [3.724, 2.137, 10.176], [5.474, 1.296, 13.734], [8.192, 1.866, 5.918], [3.328, 1.375, 11.574], [2.261, 3.598, 5.99], [1.68, 7.331, 9.379], [8.988, 4.465, 5.763], [0.606, 4.372, 10.756], [7.539, 6.049, 11.279], [3.891, 2.347, 24.316], [7.498, 4.594, 14.968], [2.602, 4.1, 24.686], [5.258, 7.304, 19.641], [1.226, 4.099, 23.216], [0.104, 9.349, 22.92], [7.883, 5.842, 22.726], [7.878, 9.344, 22.725], [3.898, 0.548, 20.888], [3.888, 9.347, 24.317], [0.753, 6.052, 19.387], [5.357, 5.848, 22.918], [5.042, 7.597, 24.737], [1.876, 8.829, 18.793], [2.63, 9.347, 22.734], [3.198, 4.734, 17.166], [4.391, 3.098, 20.43], [7.706, 1.248, 17.586], [3.532, 1.45, 18.573], [7.848, 7.596, 24.678], [6.69, 0.567, 21.088], [0.71, 2.026, 19.464], [1.225, 7.6, 23.218], [9.129, 7.504, 20.288], [2.597, 0.597, 24.688], [2.861, 9.305, 20.613], [2.16, 4.067, 18.649], [3.894, 5.847, 24.314], [9.249, 0.821, 20.972], [6.477, 4.098, 23.211], [1.45, 0.426, 21.085], [10.288, 7.6, 24.741], [5.044, 4.098, 24.739], [2.6, 7.6, 24.69], [8.907, 2.417, 18.644], [9.363, 4.034, 20.643], [9.136, 9.347, 24.309], [2.633, 5.851, 22.733], [0.106, 2.349, 22.92], [5.352, 9.349, 22.921], [6.647, 5.763, 19.111], [9.138, 2.348, 24.31], [5.34, 0.582, 19.479], [10.494, 3.819, 18.683], [5.04, 0.598, 24.741], [2.483, 2.172, 20.422], [7.846, 0.6, 24.674], [10.286, 0.598, 24.738], [8.301, 9.518, 20.595], [8.917, 5.255, 18.427], [7.849, 4.1, 24.687], [6.697, 7.684, 20.975], [6.469, 0.599, 23.209], [7.88, 2.356, 22.726], [3.915, 1.289, 16.638], [0.109, 5.85, 22.925], [10.291, 4.096, 24.74], [1.372, 7.714, 21.097], [1.223, 0.599, 23.216], [9.138, 5.846, 24.312], [1.142, 8.362, 15.533], [10.175, 9.583, 19.729], [6.472, 7.599, 23.208], [3.796, 7.518, 20.941], [2.366, 5.859, 20.633], [4.672, 9.188, 19.224], [1.704, 4.037, 21.157], [2.632, 2.345, 22.734], [8.222, 5.683, 20.494], [5.354, 2.349, 22.92], [8.086, 2.4, 20.605], [4.994, 3.861, 17.854], [4.384, 6.648, 17.552], [6.746, 4.139, 21.012], [4.667, 0.194, 14.604], [6.936, 0.856, 13.216], [4.254, 5.447, 19.833], [4.707, 9.204, 14.328], [6.965, 6.793, 16.833], [1.323, 9.341, 17.044], [5.844, 4.169, 14.581], [4.873, 8.291, 15.543], [5.952, 7.383, 12.916], [2.768, 10.203, 16.554], [4.721, 5.294, 15.447], [5.42, 4.011, 19.538], [0.205, 7.836, 19.309], [0.681, 6.682, 15.26], [7.643, 5.832, 17.885], [5.411, 6.847, 16.17], [0.218, 10.477, 17.082], [1.619, 5.707, 16.404], [10.35, 7.85, 17.711], [6.54, 2.355, 19.173], [1.306, 2.958, 15.664], [1.343, 6.294, 13.896], [0.132, 0.636, 20.178], [9.375, 6.434, 14.995], [9.801, 2.293, 15.68], [7.478, 10.146, 18.842], [5.721, 0.828, 17.278], [2.832, 3.0, 16.029], [0.156, 3.187, 16.672], [8.526, 1.558, 15.884], [5.638, 4.337, 13.038]]}, "structure_after_r2SCAN": {"cell_angstrom": [10.5, 10.5, 30.0], "elements": "O O O O O O O O Si O Si O O O Si O Si O O Si O Si O O Si Si Si O O O Si O O O Si O Si O O O Si O O O O O O O O Si Si Si Si O Si O O O O Si O O Si O Si O Si O O O Si Si Hf O O Hf Hf O O O O Hf O O O O O Hf O Hf O O O O Hf O O Hf O Hf O Hf O O O O O O Hf O O O O Hf Hf Hf O Hf O O Hf O O O Hf O Hf O O O Hf Hf O O Hf O Hf O O O Hf O Hf O O O O O O Be O V V O Be O O V V V Be V O O O O Be O Be O Be O O O O O O", "tags": "001010101101101100101000000111100101010101101000101000101111001110101011212122221212212111121121211212122211222212112122112122122122112111121211111111111111111111111111111111111", "positions_angstrom": [[5.346, 7.885, 5.578], [6.791, 5.822, 5.978], [6.614, 8.779, 9.584], [0.037, 2.566, 6.794], [6.688, 6.82, 14.181], [3.437, 4.273, 8.213], [7.367, 4.883, 10.101], [1.665, 0.792, 5.826], [3.841, 8.686, 11.555], [7.362, 0.665, 10.614], [1.586, 2.216, 6.588], [6.122, 6.651, 11.606], [0.186, 8.295, 11.344], [2.336, 8.826, 7.324], [7.56, 10.12, 9.367], [1.695, 3.552, 9.905], [7.77, 0.373, 6.426], [4.191, 5.452, 5.954], [5.505, 2.356, 14.861], [1.474, 7.513, 7.8], [4.352, 1.88, 12.566], [8.383, 5.905, 6.248], [7.542, 0.557, 8.022], [5.347, 9.317, 7.774], [9.937, 8.491, 6.038], [5.214, 8.133, 8.889], [2.143, 9.734, 5.963], [0.076, 3.466, 11.964], [4.864, 8.504, 12.862], [4.207, 8.096, 10.098], [9.158, 8.531, 10.936], [5.153, 6.782, 7.973], [8.458, 3.424, 8.113], [1.727, 1.463, 12.008], [2.932, 2.97, 9.028], [3.563, 10.247, 11.348], [5.375, 6.476, 6.376], [8.545, 7.086, 10.645], [8.534, 5.994, 7.873], [2.56, 7.824, 11.935], [9.028, 3.075, 6.615], [0.419, 2.129, 14.262], [9.94, 4.793, 9.724], [8.937, 9.77, 6.127], [1.19, 5.731, 11.335], [9.098, 7.178, 5.501], [3.725, 9.862, 5.522], [1.899, 6.135, 7.021], [9.053, 9.492, 9.626], [8.52, 4.809, 8.983], [8.044, 5.854, 14.169], [2.922, 4.879, 6.782], [5.168, 9.394, 6.146], [10.449, 7.977, 7.492], [8.02, 0.404, 12.084], [0.84, 8.941, 5.259], [8.3, 5.472, 12.619], [9.438, 1.167, 12.326], [8.362, 9.301, 12.157], [0.304, 2.017, 12.63], [6.382, 10.398, 5.712], [2.355, 1.893, 7.974], [1.377, 7.275, 10.978], [3.729, 2.096, 10.127], [5.362, 1.247, 13.638], [8.192, 1.866, 5.918], [3.273, 1.327, 11.495], [2.261, 3.598, 5.99], [1.669, 7.34, 9.381], [8.988, 4.465, 5.763], [0.601, 4.37, 10.733], [7.522, 5.999, 11.273], [3.772, 1.836, 24.014], [7.488, 4.489, 14.96], [2.483, 3.589, 24.384], [5.091, 6.802, 19.302], [1.106, 3.588, 22.914], [-0.016, 8.838, 22.617], [7.764, 5.331, 22.423], [7.759, 8.833, 22.423], [3.832, 0.068, 20.605], [3.769, 8.836, 24.014], [0.597, 5.556, 19.127], [5.237, 5.337, 22.616], [4.923, 7.086, 24.435], [1.762, 8.509, 18.451], [2.51, 8.836, 22.431], [3.143, 4.538, 17.13], [4.221, 2.897, 20.226], [7.766, 0.687, 17.233], [3.545, 1.092, 18.409], [7.728, 7.085, 24.375], [6.599, 0.071, 20.781], [0.595, 1.548, 19.206], [1.106, 7.089, 22.916], [9.014, 7.032, 20.012], [2.478, 0.086, 24.385], [2.774, 8.831, 20.336], [2.005, 3.566, 18.388], [3.774, 5.336, 24.012], [9.152, 0.352, 20.696], [6.358, 3.588, 22.909], [1.362, -0.07, 20.781], [10.169, 7.089, 24.439], [4.925, 3.587, 24.436], [2.48, 7.089, 24.387], [8.746, 1.943, 18.373], [9.22, 3.571, 20.398], [9.017, 8.836, 24.006], [2.514, 5.34, 22.43], [-0.013, 1.838, 22.618], [5.233, 8.838, 22.619], [6.398, 5.138, 18.783], [9.019, 1.837, 24.007], [5.279, 0.041, 19.17], [10.402, 3.399, 18.503], [4.92, 0.087, 24.438], [2.396, 1.71, 20.131], [7.727, 0.089, 24.372], [10.167, 0.087, 24.436], [8.214, 9.04, 20.312], [8.733, 4.811, 18.197], [7.73, 3.59, 24.384], [6.579, 7.055, 20.648], [6.35, 0.088, 22.906], [7.761, 1.845, 22.423], [3.965, 1.327, 16.487], [-0.01, 5.339, 22.623], [10.172, 3.586, 24.438], [1.273, 7.242, 20.763], [1.104, 0.088, 22.914], [9.019, 5.335, 24.009], [1.251, 8.174, 15.458], [10.061, 9.111, 19.458], [6.353, 7.088, 22.906], [3.698, 6.993, 20.648], [2.228, 5.356, 20.32], [4.552, 8.701, 18.946], [1.532, 3.544, 20.856], [2.512, 1.834, 22.432], [8.046, 5.23, 20.212], [5.234, 1.838, 22.618], [7.99, 1.933, 20.343], [4.811, 3.259, 17.469], [4.278, 6.514, 17.226], [6.623, 3.664, 20.739], [4.524, 0.145, 14.477], [6.812, 0.784, 13.119], [3.892, 5.067, 19.122], [4.685, 9.161, 14.29], [6.894, 6.648, 16.844], [1.282, 9.288, 16.839], [5.845, 4.06, 14.488], [5.02, 8.327, 15.504], [5.924, 7.315, 12.904], [2.483, 10.407, 16.343], [4.714, 5.205, 15.239], [5.375, 3.446, 19.197], [0.069, 7.381, 19.026], [0.639, 6.514, 15.272], [7.485, 5.396, 17.625], [5.434, 6.776, 15.983], [-0.127, 10.086, 16.926], [1.542, 5.496, 16.366], [10.175, 7.31, 17.462], [6.36, 1.952, 18.956], [1.252, 2.757, 15.511], [1.246, 6.078, 13.888], [0.034, 0.166, 19.907], [9.325, 6.358, 14.975], [9.764, 2.009, 15.452], [7.374, 9.63, 18.566], [5.729, 0.499, 17.018], [2.756, 2.902, 15.808], [0.052, 2.88, 16.488], [8.489, 1.237, 15.548], [5.765, 4.185, 12.925]]}, "run_times": ["melt and quench of 2 cells with the learned potential PET-MAD, 64 runs (177 atoms): 2,160 to 5,797 s each on 4 vCPUs (AMD EPYC, Intel Xeon).", "r²SCAN relaxation, 128 runs (177 atoms): 133 to 955 s each on 16 vCPUs (AMD EPYC, Intel Xeon).", "HSE06 single point, 4 runs (177 atoms): 702 to 1,275 s each on 16 vCPUs (AMD EPYC, Intel Xeon)."]}